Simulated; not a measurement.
{"formula": "NaLiVBr6", "space_group": "C2", "property": "magnetic ground state among collinear orders", "method": {"name": "r²SCAN+U+rVV10 (U = 1 eV on V)", "program": "dft", "known_error": "On oxides and halides with a U in our tests, it told rightly whether a magnet has a net moment or is an antiferromagnet in 158 of 184, missed measured ordered moments by 0.3 μB on average, and gave an order to 10 of 11 that really have none. Its competing phases and elements may have used any of our builds. Put on one zero, their energies agreed within 0.13 meV per atom in nine of ten, but about one magnetic run in fifty ended in another state."}, "notes": ["The moments are spins alone, and a site's is that within a sphere whose radius is about 0.4 of its atom's shortest bond.", "A label such as Br2 counts that element's sites, in the structure's order.", "The crystal's structure is within 0.1 Å of space group P312.", "In our tests on five chlorides and bromides, the gap in r²SCAN with a U was up to 1.5 eV too narrow.", "A U can give moments to a compound with one d electron that really has none, as it does the metal SrVO₃, and VO₂, whose ions really pair.", "With a U, an order of the d orbitals can distort a crystal far more than it really does."], "caution": "Some of these results are doubtful; see the notes after them.", "structure": {"cell": {"a": 6.639, "b": 11.47, "c": 6.242, "beta": 90.42}, "sites": [["Na", "2a", 0, 0, 0], ["Li", "2b", 0, 0.668, 0.5], ["V", "2b", 0, 0.3332, 0.5], ["Br", "4c", 0.14, 0.4916, 0.7311], ["Br", "4c", 0.1652, 0.1873, 0.7317], ["Br", "4c", 0.193, 0.827, 0.7296]], "relaxed_in": "r²SCAN+U+rVV10 (U = 1 eV on V)", "starting_structure": "a calculated one from the Alexandria database"}, "values": {"magnetic_order": "ferromagnetic", "kind_of_order_is_decided_in_this_method": false, "net_moment_μB_per_formula_unit": 1.0, "magnetisation_T": 0.049, "site_moments_μB": {"V": 1.14, "Br2": -0.04, "Br1": -0.03}, "list_of_orders": [{"order": "parallel spins", "energy_meV_per_magnetic_atom": 0}, {"order": "spins opposed in all of the V–V pairs at 6.24 Å and none at 6.63 Å", "energy_meV_per_magnetic_atom": 0.2}, {"order": "spins opposed in none of the V–V pairs at 6.24 Å and 2/3 at 6.63 Å", "energy_meV_per_magnetic_atom": 2.0}, {"order": "spins opposed in all of the V–V pairs at 6.24 Å and 2/3 at 6.63 Å", "energy_meV_per_magnetic_atom": 2.2}]}, "ground_state": {"method": "r²SCAN+U+rVV10", "program": "dft", "energy_above_hull_meV_per_atom": 59}, "notes_on_the_results": {"notes": ["By their coarse meshes of k-points, the list's energies can be several meV off.", "The crystal's relaxation began in space group P312 with 9 atoms in the primitive cell, and didn't keep that symmetry.", "The magnetic order is undecided, since the lowest states are too close to rank with confidence. One of them has opposed spins and no net moment, and the values are for another.", "This is the lowest state found from eight collinear starts. The list's distances and energies, per V, are from rougher runs with fewer k-points, on the structure relaxed from parallel spins. With the full k-points, and relaxed only where that promised a gain, the best other state lies 0.2 meV per V higher. The gap depends on the order: in r²SCAN+U+rVV10 and on the same k-points, another state, with opposed spins and no net moment, has a gap that is 0.23 eV wider. In the rougher runs, an opposed order at +2.2 meV per V has a gap in r²SCAN+U+rVV10 that is 0.38 eV wider than parallel spins'. The list leaves out the state without moments, which lies at +830.", "The electrons with a U may settle in several states, and this is the lowest that a search found in this cell. The orbitals with a U have less symmetry than the starting structure, and the atoms were free to follow. A run that starts from free atoms' orbitals, with high parallel spins, ends instead in a metal. That lies 18 meV per atom above the lowest state that a search of the orbitals finds, with both on a starting guess that a learned potential had relaxed and DFT hadn't."]}}